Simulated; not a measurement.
{"formula": "Tb3ReB7", "space_group": "Cmcm", "property": "orbital make-up of the electronic states", "method": {"name": "r²SCAN, with Löwdin's projections of the states", "program": "our DFT code", "known_error": "In our tests on 61 crystals, our DFT code and VASP agreed within 0.05 eV on a centre and 1 point on a share nine times in ten, but another choice of orbitals often changes a share by 10 to 60% of itself, and typically moves a centre by 0.1 eV, or by 0.3 for an early metal's d and 0.7 for a metal's p."}, "notes": ["Our DFT code projects the states on free atoms' orbitals, made orthogonal by Löwdin's method, and our own script averages over energy, so counts and shares are approximate.", "A shell's centre is the mean energy of the middle 80% of its filled states, over all its element's atoms, and its marks are the means around their 10% and 90% points. Its count includes its share of the bonds, so a formally empty shell has one too.", "Energies are from the Fermi level, and states are counted down to −12 eV, or −17 for Tb 5d and B 2p. A shell may have gaps between its marks, so its centre is a mean and needn't be a level. Weight in a distant band can pull a mark far out, and the centre too.", "Densities of states are of both spins, and are converged to about 5%, except beside narrow peaks and in dips. Those at the Fermi level are averaged over about 0.1 eV, so beside a steep edge they take in its tail.", "The rest of the states lies in shells that aren't named, such as most elements' outer s, or in no orbital, as between the atoms. Most metals' empty p shells aren't projected on, so their neighbours' counts and shares take in part of that weight.", "The d shell of Tb is wide enough to take in part of the neighbours' states, so its weight in the filled states and at the Fermi level can be too high.", "These states are calculated without spin–orbit coupling, which would split Re 5d.", "The remaining notes are on the crystal's structure and ground state.", "Tb is calculated as trivalent, with its 4f electrons held in the core, so their moment and levels are left out. Its PAW file is pslibrary's, regenerated with an added f projector that was set by agreement with VASP.", "The ground state's values with spin–orbit coupling are our DFT code's without it, plus the changes that VASP finds in r²SCAN, since our DFT code can't add it with our PAW files that hold 4f electrons in the core."], "structure": {"cell": {"a": 3.551, "b": 15.856, "c": 9.37}, "sites": [["Tb", "4c", 0, 0.2417, 0.25], ["Tb", "8f", 0, 0.1046, 0.5602], ["Re", "4c", 0, 0.0535, 0.25], ["B", "4c", 0, 0.4587, 0.25], ["B", "8f", 0, 0.2733, 0.5336], ["B", "8f", 0, 0.3684, 0.6509], ["B", "8f", 0, 0.4788, 0.5964]], "relaxed_in": "r²SCAN", "starting_structure": "a calculated one from the Materials Project"}, "values": {"filled_shells": {"Tb 5d": {"electrons_per_atom": 2.1, "centre_eV": -3.02, "lower_mark_eV": -8.3, "upper_mark_eV": -0.5}, "Re 5d": {"electrons_per_atom": 5.7, "centre_eV": -2.84, "lower_mark_eV": -7.2, "upper_mark_eV": -0.3}, "B 2p": {"electrons_per_atom": 2.4, "centre_eV": -3.64, "lower_mark_eV": -8.1, "upper_mark_eV": -1.1}}, "states_at_the_fermi_level_per_eV_per_atom": 0.32, "mean_states_per_eV_per_atom_in_ranges_from_the_fermi_level": {"−1.5 to 0 eV": 0.38, "−0.3 to 0 eV": 0.46, "0 to 0.3 eV": 0.18, "0 to 1.5 eV": 0.16}, "shares_at_the_fermi_level_percent": {"Tb 5d": 36, "Re 5d": 30, "B 2p": 28, "the rest": 6}, "states_at_the_fermi_level_per_eV_per_atom_of_its_element": {"Tb 5d": 0.42, "Re 5d": 1.04, "B 2p": 0.14}}, "ground_state": {"method": "r²SCAN", "program": "our DFT code", "energy_above_hull_meV_per_atom": 0, "magnetic_order_without_4f_moments": "none"}, "notes_on_the_results": {"notes": ["Within 1.5 eV of the Fermi level the density of states, per eV and atom and averaged over about 0.1 eV, is highest (0.54) at the lower end of that range. Within 1.5 eV of the Fermi level it is lowest (0.076) at +0.50 eV."]}, "run_times": {"this_property": ["Our DFT code, r²SCAN single point with density of states (22 atoms, 400 k-points, 2,527-point k-mesh for the density of states): 83 s on 16 vCPUs (AMD EPYC)."]}}